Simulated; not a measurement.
{"formula": "Ni3Al5", "space_group": "C2/c", "property": "relaxed structure and formation energy", "method": {"name": "r²SCAN", "program": "dft", "known_error": "On alloys and other crystals with few anions or none in our tests, it missed measured formation enthalpies by 0.05 eV per atom and volumes by 1.5% on average. Its competing phases and elements may have used any of our builds. Put on one zero, their energies agreed within 0.13 meV per atom in nine of ten, but about one magnetic run in fifty ended in another state."}, "notes": ["A learned potential took the relaxation's first steps, and DFT finished it. No distortion of lower symmetry was looked for, except any that an order of spins or orbitals brings, so the crystal may be unstable against one.", "The hull is built from a list of measured and predicted phases of these elements, in the same method. Most of those were relaxed by a learned potential and then loosely by DFT, which in a few left the potential's cell as it was.", "In our tests the cohesive energies of 22 transition metals missed by 0.4 eV per atom on average, and a compound carries its elements' errors in proportion.", "The states at the Fermi level are averaged over about 0.1 eV.", "A label such as Ni1 counts that element's sites, in the structure's order.", "The formation energy is relative to ferromagnetic fcc Ni and fcc Al.", "Our list of phases has no other structure of this formula, so none was compared."], "values": {"formation_energy_eV_per_atom": -0.488, "energy_above_hull_meV_per_atom": 114, "cohesive_energy_eV_per_atom": 4.48, "band_gap_eV": 0.0, "states_at_fermi_level_per_eV_per_atom": 0.22, "unenhanced_sommerfeld_coefficient_mJ_per_K2_per_mol_of_atoms": 0.52, "density_g_per_cm3": 5.0, "volume_Å3_per_atom": 12.9, "magnetic_order": "none", "dimensions_of_bonding": 3, "is_polar": false, "nearest_neighbours_Å": {"Ni–Al": 2.43}, "neighbours": {"Ni1": "8 Al (4 at 2.43, 2 at 2.50 and 2 at 2.52 Å) and 2 Ni at 2.52 Å", "Ni2": "9 Al at 2.44 to 2.76 Å and 1 Ni at 2.68 Å", "Al1": "4 Ni at 2.49 Å and 8 Al at 2.54 to 3.05 Å", "Al2": "6 Ni at 2.49 to 2.76 Å and 6 Al at 2.69 to 3.10 Å", "Al3": "5 Ni at 2.43 to 2.64 Å and 7 Al at 2.69 to 3.05 Å"}, "lowest_mixture_of_other_formulas": [{"formula": "Ni2Al3", "space_group": "P-3m1", "share_of_atoms": 0.833, "formation_energy_eV_per_atom": -0.64, "structure_is_from": "the Materials Project"}, {"formula": "NiAl3", "space_group": "Pnma", "share_of_atoms": 0.167, "formation_energy_eV_per_atom": -0.412, "structure_is_from": "the Materials Project"}], "energy_above_that_mixture_meV_per_atom": 114}, "structure": {"cell": {"a": 9.891, "b": 9.115, "c": 4.999, "beta": 113.63}, "sites": [["Ni", "4e", 0, 0.0175, 0.25], ["Ni", "8f", 0.1414, 0.3152, 0.5517], ["Al", "4e", 0, 0.5246, 0.25], ["Al", "8f", 0.1059, 0.2123, 0.0384], ["Al", "8f", 0.2221, 0.0573, 0.6894]], "relaxed_in": "r²SCAN", "before_relaxation": {"source": "a calculated one from the Alexandria database", "space_group": "C2/c", "cell": {"a": 9.986, "b": 9.166, "c": 5.046, "beta": 112.66}, "sites": [["Ni", "4e", 0, 0.0151, 0.25], ["Ni", "8f", 0.1442, 0.317, 0.5614], ["Al", "4e", 0, 0.5204, 0.25], ["Al", "8f", 0.1046, 0.2149, 0.0399], ["Al", "8f", 0.2205, 0.0572, 0.6843]]}}, "notes_on_the_results": {"notes": ["No lower state came from starting with parallel spins.", "Its electrons could fill whole bands, but these overlap the next by at least 1.46 eV."]}, "run_times": {"relaxation_and_ground_state": ["The learned potential PET-OMat, first guess at the structure, which DFT may not use (16 atoms): 8 s on 4 vCPUs (AMD EPYC).", "r²SCAN single point, 4 runs (16 atoms): from 7 s (168 k-points, light settings) to 37 s (486 k-points) on 4 vCPUs (Intel Xeon), summing to 90 s.", "r²SCAN single point (16 atoms, 168 k-points, spin-polarised, light settings): 6 s on 16 vCPUs (AMD EPYC).", "r²SCAN relaxation (16 atoms, 196 k-points, 5 steps): 18 s on 16 vCPUs (Intel Xeon).", "r²SCAN relaxation (16 atoms, 486 k-points, 5 steps): 4 s on one H100 GPU.", "r²SCAN single point with band energies (16 atoms, 245 k-points, bands at 301 k-points): 12 s on 16 vCPUs (AMD EPYC).", "Together these used 16 vCPU-minutes and 4 s of an H100."]}}